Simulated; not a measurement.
{"formula": "LaSeF", "space_group": "P4/nmm", "property": "band gap under pressure", "method": {"name": "r²SCAN, from cells of slightly less and more volume with the shape and atoms relaxed, at 0 K", "program": "dft", "known_error": "In our tests of r²SCAN on nine mostly stiff crystals without moments, the gap's dE/d ln V was on average 1.0 eV from the measured one and its dE/dP 7 meV per GPa, though a soft crystal's error per GPa can be many times that."}, "notes": ["The remaining notes are on the crystal's structure and ground state.", "The gap in r²SCAN is typically 20 to 30% too narrow, by our tests."], "caution": "The crystal's structure or ground state is in some doubt; see the notes after the results.", "values": {"gap_slope_with_pressure_meV_per_GPa": -21.8, "gap_slope_with_log_volume_eV": 1.91, "least_direct_gap_slope_with_log_volume_eV": 1.91, "hydrostatic_bulk_modulus_GPa": 87.7}, "structure": {"origin_choice": 2, "cell": {"a": 4.157, "c": 7.171}, "sites": [["La", "2c", 0.25, 0.25, 0.2183], ["Se", "2c", 0.25, 0.25, 0.6515], ["F", "2a", 0.75, 0.25, 0]], "relaxed_in": "r²SCAN", "starting_structure": "a calculated one from the Alexandria database"}, "ground_state": {"method": "r²SCAN", "program": "dft", "energy_above_hull_meV_per_atom": 8, "band_gap_eV": 1.65, "magnetic_order": "none"}, "notes_on_the_results": {"notes": ["With 2% less and more volume (steps of 0.02 in ln V), and the shape and atoms relaxed, the pressure changes by +1.83 and −1.68 GPa, which is a bulk modulus of 87.7 GPa. Each 1% of volume changes a by 0.29% and c by 0.43%.", "The r²SCAN gap changes by −40 meV when squeezed and by +37 meV when stretched, so dE/d ln V is 1.91 eV and dE/dP is −21.8 meV per GPa.", "The gap stays direct, so the least direct gap has nearly the same slope.", "The remaining notes are on the crystal's structure and ground state.", "The crystal lies 8 meV per atom above another structure of this formula, one from the Materials Project in space group P6_3/mmc."]}, "run_times": {"this_property": ["r²SCAN relaxation in a fixed cell, 5 runs (6 atoms, 294 k-points): from 10 s (2 steps) to 18 s (4 steps) on 4 vCPUs (AMD EPYC), summing to 67 s.", "r²SCAN single point with band energies, 3 runs (6 atoms, bands at 42 k-points): from 7 s to 8 s (both of those: 72 k-points) on 4 vCPUs (AMD EPYC), summing to 22 s.", "Together these used 5.9 vCPU-minutes."]}}